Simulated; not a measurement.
{"formula": "KLaO2", "space_group": "R-3m", "property": "Seebeck coefficient against doping and temperature", "of": {"carriers": "electrons"}, "method": {"name": "Boltzmann equation at a constant relaxation time, on HSE06's bands with spin–orbit coupling, as our own script fitted them to its levels and r²SCAN's", "program": "The DFT code and BoltzTraP2 26.3.1", "known_error": "In our only tests with gaps over 1 eV in r²SCAN, on three oxides and TiCoSb, whose gaps reach 2.2 eV, it fell short of all 14 measured coefficients, typically by a third."}, "notes": ["BoltzTraP2 interpolated the bands from 155 k-points that symmetry leaves distinct, and misses further points near the edges by about 1 meV.", "Each mass is that of one parabolic band with as many electrons and the same conductivity or Seebeck coefficient.", "The values without an axis are for grains of all orientations side by side.", "While one sign of carrier conducts, the coefficient depends on how the relaxation time changes with energy, and not on its length. The second set of values has scattering in proportion to the density of states, which in doped crystals missed measurements by more, nearly always falling short, and sometimes had the wrong sign.", "Doping only moves the Fermi level in the static crystal's bands, which is crude at 10²¹ per cm³. Phonon drag and polarons are left out, and whether the crystal can be so doped or so heated isn't calculated.", "The remaining notes are on the crystal's structure and ground state.", "The gap in r²SCAN is typically 20 to 30% too narrow, by our tests."], "caution": "Some of these results are doubtful; see the notes after them.", "structure": {"cell": {"a": 3.717, "c": 18.651}, "sites": [["K", "3a", 0, 0, 0], ["La", "3b", 0, 0, 0.5], ["O", "6c", 0, 0, 0.2311]], "relaxed_in": "r²SCAN", "starting_structure": "a measured one from the Crystallography Open Database"}, "values": {"net_doping_per_cm3": [1e+18, 1e+19, 1e+20, 1e+21], "seebeck_coefficient_microvolt_per_K": {"300 K": [-562, -365, -178, -52], "600 K": [-653, -455, -261, -101], "900 K": [-710, -511, -316, -141]}, "seebeck_coefficient_with_scattering_by_density_of_states_microvolt_per_K": {"300 K": [-514, -318, -138, -29], "600 K": [-603, -406, -214, -63], "900 K": [-656, -457, -263, -95]}, "seebeck_coefficient_by_axis_microvolt_per_K": {"a": {"300 K": [-562, -364, -178, -52], "600 K": [-654, -456, -262, -102], "900 K": [-710, -512, -317, -143]}, "c": {"300 K": [-563, -365, -178, -52], "600 K": [-653, -455, -261, -100], "900 K": [-708, -510, -314, -139]}}, "conductivity_over_relaxation_time_1e18_per_ohm_m_s": {"300 K": [0.036, 0.36, 3.6, 34], "600 K": [0.035, 0.35, 3.5, 33], "900 K": [0.034, 0.34, 3.4, 33]}, "conductivity_over_relaxation_time_by_axis_1e18_per_ohm_m_s": {"a": {"300 K": [0.033, 0.33, 3.3, 31], "600 K": [0.032, 0.32, 3.2, 31], "900 K": [0.031, 0.31, 3.1, 30]}, "c": {"300 K": [0.043, 0.43, 4.2, 40], "600 K": [0.041, 0.41, 4.1, 39], "900 K": [0.04, 0.4, 4.0, 38]}}, "fermi_level_above_the_conduction_band_bottom_eV": {"300 K": [-0.1, -0.04, 0.03, 0.2], "600 K": [-0.26, -0.14, -0.02, 0.19], "900 K": [-0.44, -0.27, -0.08, 0.17]}, "conductivity_mass_in_electron_masses": {"300 K": [0.78, 0.78, 0.78, 0.83], "600 K": [0.8, 0.8, 0.8, 0.84], "900 K": [0.82, 0.82, 0.82, 0.85]}, "seebeck_mass_in_electron_masses": {"300 K": [1.7, 1.7, 1.7, 1.8], "600 K": [1.7, 1.7, 1.7, 1.8], "900 K": [1.8, 1.8, 1.8, 1.9]}, "highest_power_factor_over_relaxation_time_1e10_W_per_m_K2_s": {"300 K": 12, "600 K": 35, "900 K": 66}, "doping_at_that_power_factor_per_cm3": {"300 K": 2e+20, "600 K": 7e+20, "900 K": 1e+21}, "seebeck_coefficient_at_that_power_factor_microvolt_per_K": {"300 K": -130, "600 K": -120, "900 K": -141}, "gap_of_these_bands_eV": 5.15}, "ground_state": {"method": "r²SCAN", "program": "dft", "energy_above_hull_meV_per_atom": 0, "magnetic_order": "none"}, "notes_on_the_results": {"notes": ["The bands are r²SCAN's, corrected by a fit to HSE06's own levels at 58 k-points. Near the edges the fit misses a point that is left out of it by about 3 meV, on average.", "The bands have a gap of 5.15 eV, against a gap of 4.16 eV in r²SCAN with spin–orbit coupling. HSE06 places f bands only roughly, so these results would be unreliable if the narrow f bands of La lay near a band edge, which this calculation doesn't tell.", "Within 0.3 eV of their bottom, the conduction bands have minima at the zone-boundary point k = (0, 0.5, 1) (3 valleys) and at Γ (one valley, 0.25 eV higher). Here k is in the reciprocal axes of the conventional cell. Valleys with a barrier of under 15 meV between them count as one.", "The highest power factor is sought among the dopings of 10¹⁷ to 10²¹ per cm³ that give the coefficient the carriers' own sign, and leave the Fermi level within 0.5 eV of the gap. At 900 K it is still rising at one of those limits."]}, "run_times": {"this_property": ["r²SCAN+SOC single point with band energies, 5 runs (4 atoms, 108 k-points): from 8 s (bands at 26 k-points) to 17 s (bands at 58 k-points) on 4 vCPUs (Intel Xeon), summing to 56 s.", "Gaussian-process model of a hybrid's correction to the bands, 3 runs: 1 s each on 4 vCPUs (AMD EPYC), summing to 3 s.", "HSE06+SOC single point with band energies, 2 runs (4 atoms, 64 k-points, light settings): 20 s (bands at 20 k-points) and 29 s (bands at 28 k-points) on 16 vCPUs (AMD EPYC).", "BoltzTraP2, band interpolation and Boltzmann transport (4 atoms, 6 bands, 155 irreducible k-points): 7 s on 4 vCPUs (AMD EPYC).", "BoltzTraP2, band interpolation and search for valleys (4 atoms, 6 bands, 155 irreducible k-points): 4 s on 4 vCPUs (AMD EPYC).", "Together these used 18 vCPU-minutes."]}}